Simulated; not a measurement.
{"formula": "ZnGa4Bi", "space_group": "C2/m", "property": "Bader charges", "method": {"name": "r²SCAN, with Bader's analysis of the density", "program": "our DFT code", "known_error": "In our tests on over 100 crystals, our DFT code's and VASP's mean charges of an element differed by 0.01 e in the median, and by about 0.3 e at most, in perchlorates, where our DFT code's match a calculation with all the electrons."}, "notes": ["Sites are numbered by element in the order of the structure's list, and are given only where an element's atoms differ by 0.05 e or more.", "A Bader charge is not an oxidation state: in a salt it's usually smaller, and in an alloy it also counts how the atoms share the space.", "Our own script averages the atoms' charges, and gives any maximum of the density on a bond between two like atoms of a non-metal or metalloid to those atoms.", "Electrons between the atoms, as in an electride, count as an atom's unless the density has a maximum there.", "The values leave out spin–orbit coupling."], "caution": "The crystal's structure or ground state is in some doubt; see the notes after the results.", "values": {"mean_charges_e": {"Zn": 0.1, "Ga": -0.02, "Bi": -0.04}, "charges_of_unlike_sites_e": {"Ga1": -0.06, "Ga2": 0.01, "Ga3": 0.0}, "mean_basin_volumes_Å3": {"Zn": 16.2, "Ga": 20.0, "Bi": 33.2}}, "structure": {"cell": {"a": 16.099, "b": 6.093, "c": 6.377, "beta": 124.01}, "sites": [["Zn", "4i", 0.0672, 0, 0.7904], ["Ga", "4g", 0, 0.2888, 0], ["Ga", "4i", 0.1573, 0, 0.2707], ["Ga", "8j", 0.0838, 0.2952, 0.496], ["Bi", "4i", 0.2503, 0, 0.7886]], "relaxed_in": "r²SCAN", "starting_structure": "a calculated one from the Alexandria database"}, "ground_state": {"method": "r²SCAN", "program": "our DFT code", "energy_above_hull_meV_per_atom": 119, "magnetic_order": "none"}, "notes_on_the_results": {"notes": ["The remaining notes are on the crystal's structure and ground state.", "The crystal's relaxation moved far from the starting structure."]}, "run_times": {"this_property": ["Our DFT code, r²SCAN single point with Bader charges (12 atoms, 360 k-points): 14 s on 16 vCPUs (AMD EPYC)."]}}